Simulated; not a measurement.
{"step": "Ir(MeCp)(cod)* + O* → Ir(cyclo[CCH2CH2CHCHCH2CH2CH])(MeCp)* + OH*", "abbreviations": {"MeCp": "methylcyclopentadienyl, C6H7", "cod": "1,5-cyclooctadiene, C8H12"}, "face": "Ir(211)", "about": "Part of a network of reactions for the thermal atomic layer deposition of Ir on itself. The slab was cut from the crystal at rev-vdW-DF2's lattice (a = 3.859 Å), and is 8.5 Å thick, with its lowest 50% of atoms held. It has (111) terraces three atoms wide, between (100) steps. In rev-vdW-DF2's tests of this slab with Cl, CO and an adatom, a finer k-mesh than the energies' moved an energy of adsorption by up to 0.008 eV (0.4%), a wider cell (where the site was the same) by 0.009 eV (0.5%), and more held layers by 0.02 eV (1.2%), where the percentages are of those energies' mean size.", "method": "Plane-wave PAW DFT in our DFT code. rev-vdW-DF2 made the structures and vibrations, from starts that learned potentials proposed, and r²SCAN+rVV10, optB88-vdW and RPBE are single points on those structures. optB88-vdW is close kin to rev-vdW-DF2, so their agreement shows little, and RPBE has no dispersion, so it binds large fragments too weakly. A star marks what is adsorbed. Each fragment is alone in its cell on a clean face, where a film that grows is crowded and rough. Energies are electronic, with no zero-point energy unless they say so. The slab is Ir120, with its lowest 60 atoms held, in a cell of 1.82 nm² by 27.5 Å, with a dipole correction. Its k-mesh is 2×2 shifted for structures and 2×2 shifted for energies, which are extrapolated from a Gaussian smearing of 0.2 eV. Each energy had a search for lower electronic states. rev-vdW-DF2's also tested for a magnet, and the other methods have spin only where it found one. Wavenumbers are with the slab held still, so by the reduced mass the stretch of a bond to one of its atoms is too low, by up to about half where that atom is much the lighter. Reactants and products are each at their lowest found, and apart, from runs that aren't among those timed here. For a metal complex that any cycle doses, a whole silane, H2, O2, O3 and N2O, that is only among the forms in which it lands from the gas. Atoms count as bonded within 1.22 times the sum of their covalent radii plus 0.1 Å, and hollows of different stacking aren't told apart.", "search": "The learned potential PET-MAD began 18 scans and 40 guesses with the bonds half made, and refined the lowest, which it also tried at 24 other places. Another learned potential climbed from 32 copies of the lowest tops. DFT tried 3 of the lowest paths, and a lower one may exist. Moves between sites and conformers are taken to be faster than the step. One calculator jumped between all these structures, which is the likely cause of any warning on its trajectory's energy.", "known_errors": ["Against 15 barriers of small molecules on Ru, Rh, Ir and NiAl, derived from measurements (three are those of functionals that match molecular beams, one of them RPBE), the mean absolute error was 0.41 eV (46% of the mean size) in rev-vdW-DF2, 0.50 (55%) in r²SCAN+rVV10, 0.35 (39%) in optB88-vdW and 0.16 (18%) in RPBE. On average rev-vdW-DF2 put the 7 from the gas 0.56 eV (77%) too low, the 5 splittings on the surface 0.29 eV (31%) too low and the 3 recombinations 0.28 eV (22%) too high. In rev-vdW-DF2, 29 differences between them of over 0.2 eV (0.87 on average) were 58% off, and 86% had the right sign. So rev-vdW-DF2 missed our pass mark (0.2 eV and 25%, with differences under 50% off and 85% right in sign). RPBE met it. Trends between faces are barely tested. No measured case had a halogen, a precursor or a large ligand, or was on Mo or a silicide.", "In all 26 whole reactions that were checked against tabulated enthalpies (of metal halides, carbonyls and RuO₄), all four methods put the way from the gaseous precursor to the film too far uphill, by a mean 1.6 to 1.9 eV a molecule (47% to 57% of the mean size). Their spread doesn't show this error, and how it's shared among the steps is unknown.", "A random 162 steps were searched again on PET-MAD alone, about three times as hard and from another seed. In rev-vdW-DF2 its top was over 0.1 eV lower (about 14% of a typical barrier) in 24, and that much higher in 11. Only 10 of the lower ones were converged saddles that lead to the products, and those were at most 0.5 eV lower.", "As a test of the program alone, VASP made r²SCAN+rVV10 single points on the same structures for 1099 steps of smaller fragments without spin. Its barriers differed from our DFT code's by a mean 0.004 eV (0.6% of their mean size), and by at most 0.03."], "outcome": "The top is a saddle that was converged on DFT's forces, with a negative curvature along its mode. DFT relaxations from its two sides gave the structures before and after it. Those could stop at 0.05 eV/Å, so either may be a shelf and no true minimum.", "top_above_the_reactants_eV": {"r²SCAN+rVV10": 1.52, "optB88-vdW": 1.76, "RPBE": 2.26}, "reaction_energy_eV": {"rev-vdW-DF2": -1.15, "r²SCAN+rVV10": -1.37, "optB88-vdW": -1.05, "RPBE": -1.16, "range": "0.32 eV, 27% of their mean size (0.32 eV without RPBE)", "signs": "agree"}, "rates": {"about": "By transition-state theory, at kT/h over the highest in free energy of the top and the two sides, with no tunnelling, diffusion or count of equivalent paths. Where two fragments meet, a constant is per site, and is to be multiplied by both coverages. The adsorbate's atoms vibrate harmonically on a rigid slab, with imaginary modes and those under 50 cm⁻¹ raised to that, which understates the entropy of what is loosely bound.", "°C": [200, 300, 400], "forward": {"rev-vdW-DF2_zero_point_change_to_the_top_eV": -0.17, "rev-vdW-DF2_prefactor_over_the_top_at_300_°C_per_s": "9.9e+11", "log10_rate_constant_per_s": {"rev-vdW-DF2": [-2.8, -0.2, 1.7], "r²SCAN+rVV10": [-2.4, 0.1, 1.9], "optB88-vdW": [-5.0, -2.0, 0.1], "RPBE": [-10.3, -6.4, -3.7], "range": [7.9, 6.5, 5.6], "range_without_RPBE": [2.6, 2.1, 1.8]}}, "backward": {"rev-vdW-DF2_zero_point_change_to_the_top_eV": -0.15, "rev-vdW-DF2_prefactor_over_the_top_at_300_°C_per_s": "3.1e+11", "log10_rate_constant_per_s": {"rev-vdW-DF2": [-15.7, -11.0, -7.7], "r²SCAN+rVV10": [-17.6, -12.6, -9.1], "optB88-vdW": [-16.8, -11.9, -8.5], "RPBE": [-23.3, -17.3, -13.0], "range": [7.6, 6.3, 5.3], "range_without_RPBE": [1.9, 1.6, 1.4]}}}, "in_rev-vdW-DF2": {"apart": {"Ir(MeCp)(cod)*": "Ir to 4 Ir; C to 1 Ir (×6)", "O*": "O to 2 Ir", "Ir(cyclo[CCH2CH2CHCHCH2CH2CH])(MeCp)*": "Ir to 5 Ir; C to 1 Ir (×8)", "OH*": "O to 2 Ir"}, "along_the_path": {"before": {"eV_against_the_top_on_the_structures_mesh": -0.87, "parting_C27–H28_Å": 1.1, "forming_H28–O35_Å": 2.27, "bonded": "Ir to 5 Ir; C to 1 Ir (×6); H to 1 Ir; O to 2 Ir"}, "top": {"eV_against_the_top_on_the_structures_mesh": 0.0, "parting_C27–H28_Å": 1.39, "forming_H28–O35_Å": 1.36, "bonded": "Ir to 5 Ir; C to 1 Ir (×7); O to 2 Ir"}, "after": {"eV_against_the_top_on_the_structures_mesh": -1.24, "parting_C27–H28_Å": 2.89, "forming_H28–O35_Å": 0.98, "bonded": "Ir to 5 Ir; C to 1 Ir (×6); O to 2 Ir"}}, "at_the_top": {"bonds_to_the_slab_Å": {"Ir1–Ir(s)": [2.68, 2.68, 2.69, 2.7, 2.79], "C6–Ir(s)": [2.23], "C9–Ir(s)": [2.17], "C11–Ir(s)": [2.21], "C13–Ir(s)": [2.05], "C17–Ir(s)": [2.48], "C25–Ir(s)": [2.14], "C27–Ir(s)": [2.33], "O35–Ir(s)": [2.01, 2.03]}, "own_bonds_Å": {"C2–C6": 1.53, "Ir1–C7": 2.15, "C6–C7": 1.52, "C7–C9": 1.54, "C9–C11": 1.5, "C6–C13": 1.5, "C11–C13": 1.49, "Ir1–C15": 2.15, "Ir1–C17": 2.23, "C15–C17": 1.44, "C17–C19": 1.51, "C19–C22": 1.52, "C22–C25": 1.53, "Ir1–C27": 2.12, "C25–C27": 1.51, "C27–H28": 1.39, "C15–C32": 1.52, "C29–C32": 1.54}, "bader_charge_e": -0.84, "bader_charges_e": {"Ir1": 0.36, "C2": 0.02, "C6": -0.08, "C7": -0.08, "C9": -0.1, "C11": -0.08, "C13": -0.11, "C15": -0.07, "C17": -0.14, "C19": 0.03, "C22": 0.05, "C25": -0.1, "C27": -0.32, "C29": 0.05, "C32": 0.05, "O35": -0.85}, "work_function_eV": {"clean": 5.53, "with_it": 4.45}, "d_band_centre_of_the_bonded_atoms_when_clean_eV": -2.1, "largest_move_of_a_slab_atom_Å": 0.22, "wavenumbers_cm-1": "1471i 87 97 119 125 146 153 159 187 205 210 245 247 274 287 298 304 315 328 339 347 371 386 411 435 467 483 532 542 581 590 609 633 643 673 721 746 785 810 814 829 832 850 876 882 910 924 933 946 949 980 983 987 1010 1014 1027 1046 1054 1059 1071 1082 1116 1134 1146 1163 1171 1179 1193 1194 1209 1220 1227 1256 1265 1270 1284 1293 1303 1324 1326 1350 1382 1410 1417 1433 1450 1452 2503 2570 2772 2895 2898 2912 2920 2933 2933 2938 2946 2948 2967 2969 2977 2994 3004 3118"}}, "notes": ["Whatever has over nine atoms other than H is in a wider cell than the rest. Each energy is taken against its own cell's clean slab."], "doubts": ["Some of these results are doubtful; see the notes after them."], "notes_on_the_results": {"doubts": ["Ir(MeCp)(cod)* has a ring that lies on the slab, and holds its Ir by only one carbon, so it's well on the way to splitting.", "Ir(cyclo[CCH2CH2CHCHCH2CH2CH])(MeCp)* has a ring that lies on the slab, and holds its Ir by only one carbon, so it's well on the way to splitting."]}, "run_times": ["a search for a fragment's poses with the learned potential PET-MAD (154 atoms): 2,899 s on 16 vCPUs (Intel Xeon).", "a search for a step's saddles with the learned potential PET-MAD (155 atoms): 2,663 s on 16 vCPUs (AMD EPYC).", "rev-vdW-DF2 search for a saddle and its ends in our DFT code, with the learned potential PET-MAD choosing the steps, 2 runs (155 atoms): 2,131 to 4,837 s each on 16 vCPUs (AMD EPYC, Intel Xeon).", "rev-vdW-DF2 relaxation of a slab in our DFT code (120 atoms): 117 s on 16 vCPUs (AMD EPYC).", "rev-vdW-DF2 single point on a slab in our DFT code, with a search for lower electronic states, 3 runs (120 to 155 atoms): 104 to 699 s each on 16 vCPUs (AMD EPYC).", "r²SCAN+rVV10 single point on a slab in our DFT code, with a search for lower electronic states, 2 runs (120 to 155 atoms): 311 to 954 s each on 16 vCPUs (AMD EPYC, Intel Xeon).", "optB88-vdW single point on a slab in our DFT code, with a search for lower electronic states, 2 runs (120 to 155 atoms): 120 to 135 s each on 16 vCPUs (AMD EPYC).", "RPBE single point on a slab in our DFT code, with a search for lower electronic states, 2 runs (120 to 155 atoms): 76 to 108 s each on 16 vCPUs (AMD EPYC).", "searches for saddles and their ends with a learned potential, and not DFT (155 atoms): 21 s on one shared H100.", "rev-vdW-DF2 force constants of an adsorbate by finite differences in our DFT code, 6 runs (155 atoms): 1,868 to 2,533 s each on 16 vCPUs (AMD EPYC, Intel Xeon)."]}